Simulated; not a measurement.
{"formula": "Ag2SeO4", "space_group": "Fddd", "property": "Seebeck coefficient against doping and temperature", "of": {"carriers": "holes"}, "method": {"name": "Boltzmann equation at a constant relaxation time, on r²SCAN's bands with spin–orbit coupling", "program": "The DFT code and BoltzTraP2 26.3.1", "known_error": "In our tests on 18 doped crystals with gaps under 1 eV in r²SCAN, it missed 76 measured coefficients by 24 μV/K in the median, and nine in ten by under 100."}, "notes": ["BoltzTraP2 interpolated the bands from 166 k-points that symmetry leaves distinct, and misses further points near the edges by about 2 meV.", "Each mass is that of one parabolic band with as many holes and the same conductivity or Seebeck coefficient. Those are of the holes alone, and count the undoped crystal's own among them.", "The values without an axis are for grains of all orientations side by side.", "While one sign of carrier conducts, the coefficient depends on how the relaxation time changes with energy, and not on its length. The second set of values has scattering in proportion to the density of states, which in doped crystals missed measurements by more, nearly always falling short, and sometimes had the wrong sign.", "Doping only moves the Fermi level in the static crystal's bands, which is crude at 10²¹ per cm³. Phonon drag and polarons are left out, and whether the crystal can be so doped or so heated isn't calculated.", "The remaining notes are on the crystal's structure and ground state.", "r²SCAN puts Cu's and Ag's filled d levels too high, so such a compound's gap is typically 0.8 to 1.5 eV too narrow, and can close."], "caution": "Some of these results are doubtful; see the notes after them.", "structure": {"origin_choice": 2, "cell": {"a": 5.818, "b": 11.063, "c": 12.824}, "sites": [["Ag", "16f", 0.125, 0.427, 0.125], ["Se", "8a", 0.125, 0.125, 0.125], ["O", "32h", 0.0347, 0.2856, 0.4492]], "relaxed_in": "r²SCAN", "starting_structure": "a measured one from the Crystallography Open Database"}, "values": {"net_doping_per_cm3": [1e+18, 1e+19, 1e+20, 1e+21], "seebeck_coefficient_microvolt_per_K": {"300 K": [769, 570, 372, 177], "600 K": [785, 623, 424, 226], "900 K": [-383, 406, 452, 257]}, "seebeck_coefficient_with_scattering_by_density_of_states_microvolt_per_K": {"300 K": [696, 498, 304, 143], "600 K": [-411, 564, 404, 213], "900 K": [-484, -578, 232, 258]}, "seebeck_coefficient_by_axis_microvolt_per_K": {"a": {"300 K": [761, 562, 364, 168], "600 K": [780, 612, 414, 214], "900 K": [-364, 425, 442, 246]}, "b": {"300 K": [767, 569, 371, 174], "600 K": [778, 627, 429, 231], "900 K": [-415, 352, 454, 259]}, "c": {"300 K": [777, 579, 381, 188], "600 K": [793, 630, 431, 232], "900 K": [-372, 426, 459, 264]}}, "conductivity_over_relaxation_time_1e18_per_ohm_m_s": {"300 K": [0.0067, 0.067, 0.67, 6.1], "600 K": [0.0049, 0.048, 0.48, 4.5], "900 K": [0.058, 0.048, 0.39, 3.7]}, "conductivity_over_relaxation_time_by_axis_1e18_per_ohm_m_s": {"a": {"300 K": [0.0077, 0.077, 0.76, 6.8], "600 K": [0.0052, 0.051, 0.51, 4.7], "900 K": [0.052, 0.047, 0.39, 3.7]}, "b": {"300 K": [0.0047, 0.047, 0.47, 4.3], "600 K": [0.0035, 0.034, 0.34, 3.2], "900 K": [0.053, 0.037, 0.28, 2.7]}, "c": {"300 K": [0.0077, 0.077, 0.77, 7.2], "600 K": [0.0061, 0.059, 0.59, 5.7], "900 K": [0.069, 0.06, 0.49, 4.7]}}, "undoped_seebeck_coefficient_microvolt_per_K": {"600 K": -626, "900 K": -431}, "undoped_seebeck_coefficient_with_scattering_by_density_of_states_microvolt_per_K": {"600 K": -690, "900 K": -448}, "undoped_seebeck_coefficient_by_axis_microvolt_per_K": {"a": {"600 K": -605, "900 K": -422}, "b": {"600 K": -653, "900 K": -446}, "c": {"600 K": -622, "900 K": -425}}, "undoped_conductivity_over_relaxation_time_1e18_per_ohm_m_s": {"600 K": 0.0028, "900 K": 0.084}, "undoped_conductivity_over_relaxation_time_by_axis_1e18_per_ohm_m_s": {"a": {"600 K": 0.0025, "900 K": 0.074}, "b": {"600 K": 0.0026, "900 K": 0.078}, "c": {"600 K": 0.0034, "900 K": 0.1}}, "undoped_carriers_of_each_sign_per_cm3": {"600 K": 3.6e+16, "900 K": 1.1e+18}, "fermi_level_below_the_valence_band_top_eV": {"300 K": [-0.17, -0.11, -0.05, 0.02], "600 K": [-0.39, -0.28, -0.16, -0.03], "900 K": [-0.59, -0.45, -0.28, -0.09]}, "conductivity_mass_in_electron_masses": {"300 K": [4.2, 4.2, 4.2, 4.6], "600 K": [5.8, 5.8, 5.9, 6.2], "900 K": [7.3, 7.3, 7.3, 7.6]}, "seebeck_mass_in_electron_masses": {"300 K": [8.4, 8.4, 8.4, 7.9], "600 K": [6.3, 6.3, 6.3, 6.0], "900 K": [5.4, 5.4, 5.3, 5.2]}, "highest_power_factor_over_relaxation_time_1e10_W_per_m_K2_s": {"300 K": 19, "600 K": 23, "900 K": 24}, "doping_at_that_power_factor_per_cm3": {"300 K": 9e+20, "600 K": 1e+21, "900 K": 1e+21}, "seebeck_coefficient_at_that_power_factor_microvolt_per_K": {"300 K": 184, "600 K": 226, "900 K": 257}, "gap_of_these_bands_eV": 0.88}, "ground_state": {"method": "r²SCAN", "program": "dft", "energy_above_hull_meV_per_atom": 0, "magnetic_order": "none"}, "notes_on_the_results": {"notes": ["The undoped crystal's own electrons and holes change the coefficient by 10 μV/K or more up to 10¹⁸ per cm³ at 600 K and up to 10¹⁹ at 900 K, and the second set's often at heavier doping and lower temperature too. Those values, of which some even have their sign reversed, hang on the gap, and on giving electrons and holes the same relaxation time. r²SCAN usually makes a gap too narrow. HSE06 gives these bands a gap of 2.16 eV.", "The bands have a gap of 0.88 eV, against a gap of 0.91 eV without spin–orbit coupling.", "Within 0.3 eV of their top, the valence bands have maxima at a point near k = (0, 0, 0.83) (2 valleys), at a point near k = (0.24, 1, 1) (2 valleys, 0.13 eV lower), at a point near k = (0.06, 0.87, 0.99) (one valley, 0.27 eV lower) and at the zone-boundary point k = (0, 1, 1) (one valley, 0.29 eV lower). Here k is in the reciprocal axes of the conventional cell. Valleys with a barrier of under 15 meV between them count as one.", "The undoped values hang on the gap, and the coefficient above all on the assumption that electrons and holes have the same relaxation time. At 600 K they hold only for a perfect crystal, since a real one's defects can outnumber so few carriers. At 600 K the coefficient can be tens of μV/K off, since the sums count no state over 18 kT from the Fermi level. At 300 K the gap is too wide for the sums to give them.", "The highest power factor is sought among the dopings of 10¹⁷ to 10²¹ per cm³ that give the coefficient the carriers' own sign, and leave the Fermi level within 0.5 eV of the gap. At 600 and 900 K it is still rising at one of those limits.", "The remaining notes are on the crystal's structure and ground state.", "Its cell's b ends 6% longer than in the measured structure from which it began, which is beyond the usual error."]}, "run_times": {"this_property": ["r²SCAN+SOC single point with band energies, 3 runs (14 atoms, 96 k-points): from 23 s (bands at 51 k-points) to 41 s (bands at 119 k-points) on 16 vCPUs (AMD EPYC), summing to 87 s.", "BoltzTraP2, band interpolation and Boltzmann transport (14 atoms, 11 bands, 166 irreducible k-points): 7 s on 4 vCPUs (AMD EPYC).", "BoltzTraP2, band interpolation and search for valleys (14 atoms, 11 bands, 166 irreducible k-points): 4 s on 4 vCPUs (AMD EPYC).", "Together these used 24 vCPU-minutes."]}}